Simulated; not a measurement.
{"formula": "Ba2NdAlO5", "space_group": "P2_1", "property": "relaxed structure and formation energy", "method": {"name": "r²SCAN", "program": "our DFT code", "known_error": "On compounds of trivalent lanthanides with 4f in the core in our tests, it missed measured volumes by 1.5% and five formation enthalpies by 0.1 eV per atom on average. Its competing phases and elements may have used one too. Put on one zero, their energies agreed within 0.13 meV per atom in nine of ten, but about one magnetic run in fifty ended in another state."}, "notes": ["A learned potential took the relaxation's first steps, and DFT finished it. No distortion of lower symmetry was looked for, except any that an order of spins or orbitals brings, so the crystal may be unstable against one.", "The hull is built from a list of measured and predicted phases of these elements, in the same method. Most of those were relaxed by a learned potential and then loosely by DFT, which in a few left the potential's cell as it was.", "A label such as Ba1 counts that element's sites, in the structure's order.", "The formation energy is relative to bcc Ba, double hcp Nd, fcc Al and O₂ molecules.", "Our list of phases has no other structure of this formula, so none was compared.", "Nd is calculated as trivalent, with its 4f electrons held in the core, so their moment and levels are left out. Its PAW file is pslibrary's, regenerated with an added f projector that was set by agreement with VASP.", "Holding 4f in the core leaves false steps in formation energy from one lanthanide to the next. In our tests against measurement, and relative to La₂O₃, the sesquioxides in plain r²SCAN are bound too weakly by 0.4 eV for each Pr, 0.25 for Nd and 0.1 for Sm, and too strongly by up to 0.1 for Tb to Er and 0.2 for Tm. Gd's and Lu's, with 4f in the valence, are 0.15 and 0.2 too weak on that scale. The steps are smaller in alloys. The energy above the hull mostly cancels these steps. A frozen 4f shell overstates the lanthanides' contraction. In our r²SCAN tests against measured cells, insulators' volumes were typically 2% too large with Pr or Nd and 1 to 2% too small with Dy to Tm, against 0.5% too large with Y, La or Lu.", "The gap in r²SCAN is usually too narrow, but the 4f levels that are left out, above all Pr's and Tb's, can really lie inside a wide gap, and make the real one narrower still."], "values": {"formation_energy_eV_per_atom": -3.246, "energy_above_hull_meV_per_atom": 14, "band_gap_eV": 4.46, "gap_is_direct": false, "least_direct_gap_eV": 4.47, "density_g_per_cm3": 5.78, "volume_Å3_per_atom": 16.79, "magnetic_order_without_4f_moments": "none", "dimensions_of_bonding": 3, "is_polar": true, "nearest_neighbours_Å": {"Al–O": 1.77, "Nd–O": 2.31, "Ba–O": 2.65}, "neighbours": {"Ba1": "9 O at 2.69 to 3.29 Å and 1 Al at 3.21 Å [1 more O at 3.58 Å]", "Ba2": "9 O at 2.65 to 3.50 Å [1 more O at 3.74 Å]", "Nd": "6 O at 2.31 to 2.50 Å [NdO₆ octahedron, angles 80 to 108°]", "Al": "4 O (3 at 1.77 and 1 at 1.78 Å) [AlO₄ tetrahedron, angles 105 to 115°]", "O1": "1 Al at 1.78 Å, 1 Nd at 2.44 Å and 4 Ba at 2.65 to 3.23 Å", "O2": "1 Al at 1.77 Å, 1 Nd at 2.50 Å and 4 Ba (1 at 2.69 and 3 at 3.04 to 3.36 Å)", "O3": "1 Al at 1.77 Å, 1 Nd at 2.35 Å and 3 Ba (1 at 2.74, 1 at 2.75 and 1 at 3.29 Å)", "O4": "1 Al at 1.77 Å, 1 Nd at 2.36 Å and 4 Ba (2 at 2.74 to 2.81 and 2 at 3.50 to 3.58 Å)", "O5": "2 Nd at 2.31 and 2.33 Å (172° apart) and 4 Ba at 2.71 to 2.95 Å"}, "shortest_distances_of_other_pairs_Å": {"Nd–Al": 3.57, "Ba–Nd": 3.62, "Ba–Ba": 3.83}, "lowest_mixture_of_other_formulas": [{"formula": "Ba6Nd2Al4O15", "space_group": "P2/c", "share_of_atoms": 0.75, "formation_energy_eV_per_atom": -3.263, "structure_is_from": "the Materials Project"}, {"formula": "BaNd2O4", "space_group": "Pnma", "share_of_atoms": 0.194, "formation_energy_eV_per_atom": -3.392, "structure_is_from": "the Materials Project"}, {"formula": "BaO", "space_group": "Fm-3m", "share_of_atoms": 0.056, "formation_energy_eV_per_atom": -2.759, "structure_is_from": "the Materials Project"}], "energy_above_that_mixture_meV_per_atom": 14}, "structure": {"cell": {"a": 7.371, "b": 6.145, "c": 7.567, "beta": 118.19}, "sites": [["Ba", "2a", 0.1379, 0, 0.3967], ["Ba", "2a", 0.2984, 0.5027, 0.1448], ["Nd", "2a", 0.4048, 0.4981, 0.6703], ["Al", "2a", 0.17, 0.9837, 0.8349], ["O", "2a", 0.0904, 0.5221, 0.3501], ["O", "2a", 0.2193, 0.016, 0.0862], ["O", "2a", 0.2305, 0.7143, 0.7981], ["O", "2a", 0.3156, 0.1716, 0.7759], ["O", "2a", 0.4988, 0.7655, 0.5144]], "relaxed_in": "r²SCAN", "before_relaxation": {"source": "a calculated one from the Materials Project", "space_group": "P2_1", "cell": {"a": 7.434, "b": 6.22, "c": 7.621, "beta": 117.77}, "sites": [["Ba", "2a", 0.1359, 0, 0.396], ["Ba", "2a", 0.3078, 0.504, 0.1435], ["Nd", "2a", 0.4019, 0.4986, 0.664], ["Al", "2a", 0.1683, 0.9868, 0.8365], ["O", "2a", 0.0932, 0.5201, 0.3443], ["O", "2a", 0.2246, 0.0119, 0.0904], ["O", "2a", 0.2351, 0.7227, 0.7929], ["O", "2a", 0.3051, 0.1842, 0.7747], ["O", "2a", 0.4994, 0.7618, 0.5118]]}}, "notes_on_the_results": {"notes": ["Through its 9 O, Ba1 shares faces with 5 Ba, 3 Nd and 1 Al, edges with 1 Ba, 1 Nd and 1 Al, and corners with 7 Ba and 2 Al. Through its 9 O, Ba2 shares faces with 3 Ba and 2 Nd, edges with 3 Ba, 2 Nd and 3 Al, and corners with 9 Ba, 1 Nd and 1 Al. Through its 6 O, Nd shares faces with 5 Ba, edges with 3 Ba, and corners with 1 Ba, 2 Nd (Nd–O–Nd 172°) and 4 Al. Through its 4 O, Al shares a face with 1 Ba, edges with 4 Ba, and corners with 3 Ba and 4 Nd.", "The relaxed crystal is itself among the listed phases, one from the Materials Project, and the Materials Project or the COD lists a sample in its space group.", "No moments survive from a start with parallel spins.", "The band gap is indirect, from the zone-boundary point k = (0, 0, 0.5) to Γ. The least direct gap lies at Γ. Here k is in the reciprocal axes of the conventional cell."]}, "run_times": {"relaxation_and_ground_state": ["The learned potential PET-OMat, first guess at the structure, which DFT may not use (18 atoms): 9 s on 4 vCPUs (AMD EPYC).", "Our DFT code, r²SCAN single point (18 atoms, 36 k-points, spin-polarised): 32 s on 4 vCPUs (AMD EPYC).", "Our DFT code, r²SCAN single point (18 atoms, 120 k-points): 17 s on 16 vCPUs (AMD EPYC).", "Our DFT code, r²SCAN relaxation (18 atoms, 36 k-points, 6 steps): 13 s on 16 vCPUs (AMD EPYC).", "Our DFT code, r²SCAN single point with band energies (18 atoms, 36 k-points, bands at 90 k-points): 30 s on 16 vCPUs (AMD EPYC).", "Our DFT code, r²SCAN single point with band energies (18 atoms, 36 k-points, bands at 21 k-points): 28 s on 4 vCPUs (AMD EPYC).", "Together these used 21 vCPU-minutes."]}}